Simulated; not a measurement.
{"formula": "Y2CoCdC", "space_group": "P4/mmm", "property": "electric field gradients and quadrupole couplings", "method": {"name": "r²SCAN", "program": "dft", "known_error": "In our tests on 74 crystals, none a known magnet or with a U, 83 quadrupole couplings lay typically 10% from the measured ones, but small ones can be far off, and in four salts with nearly degenerate d orbitals Fe's Mössbauer splittings were mostly 1.6 to 3 times too large."}, "notes": ["The gradients are for atoms at rest. Vzz is the tensor's principal value of largest size. A coupling is the size of eQVzz/h, for the isotope's tabulated quadrupole moment Q (Stone, IAEA, INDC(NDS)-0833, 2021).", "The gradients are those of the magnetic state, whose order, uneven filling of the orbitals or slight distortion can give a site a gradient or an asymmetry that the structure's symmetry forbids. Where it makes a site's atoms differ, the largest is given. An NQR line leaves out the hyperfine field of that order, which would split it.", "The remaining notes are on the crystal's structure and ground state.", "r²SCAN puts the magnetic metals Cr, Fe and Co too low in energy beside many of their compounds, so one that has been made can seem unstable, most of all where that element is among its competing phases.", "r²SCAN can give a metal moments that are too large, or that the real one lacks, and can choose the wrong order."], "caution": "Some of these results are doubtful; see the notes after them.", "structure": {"cell": {"a": 5.078, "c": 3.683}, "sites": [["Y", "2e", 0, 0.5, 0.5], ["Co", "1a", 0, 0, 0], ["Cd", "1c", 0.5, 0.5, 0], ["C", "1b", 0, 0, 0.5]], "relaxed_in": "r²SCAN", "starting_structure": "a calculated one from the Open Quantum Materials Database"}, "values": {"sites": {"Y": {"Vzz_1e21_V_per_m2": -12.8, "asymmetry": 0.33}, "Co": {"Vzz_1e21_V_per_m2": -8.78, "asymmetry": 0.0, "Vzz_axis": "along c (towards a neighbouring C)", "isotope": "59Co", "quadrupole_coupling_size_MHz": 89.2, "highest_NQR_line_MHz": 19.1}, "Cd": {"Vzz_1e21_V_per_m2": -2.66, "asymmetry": 0.0}, "C": {"Vzz_1e21_V_per_m2": -2.46, "asymmetry": 0.0}}}, "ground_state": {"method": "r²SCAN", "program": "dft", "energy_above_hull_meV_per_atom": 27, "magnetic_order": "antiferromagnetic"}, "notes_on_the_results": {"notes": ["By Löwdin's projections, Co's d orbitals hold 7.65 electrons, and dxy + dx²−y² − (dxz + dyz)/2 − dz² is +0.40, with z along the axis of Vzz. These counts move charge from anions to cations, so they compare only between sites with like neighbours, and to about 0.03 electron. A positive imbalance makes Vzz more positive, but uneven p orbitals, which aren't counted, often outweigh it.", "At Y, Cd and C, a coarser mesh of k-points may change the gradient by up to a quarter, or by 0.04 × 10²¹ V/m² where it is small."]}, "run_times": {"this_property": ["r²SCAN single point with electric field gradients, 2 runs (10 atoms, spin-polarised): 26 s (972 k-points) and 56 s (2,048 k-points) on 16 vCPUs (Intel Xeon).", "r²SCAN single point (10 atoms, 512 k-points, spin-polarised): 9 s on 16 vCPUs (AMD EPYC).", "Together these used 24 vCPU-minutes."]}}